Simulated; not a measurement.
{"series": "Fluorite oxides with 1 Sc on cation sites and 1 P on cation sites, in a cell of 32 formula units, stress-free", "what_changes": "the host", "about": "These values are gathered from the members' own records, and the series may have further members that aren't given here. A pair of members is compared in the methods that have both. The methods disagree on it if two put it in opposite orders, each by more than any stated margin, and it's otherwise too close to tell if one is within that margin. Signs are counted likewise. A percentage is null where the mean size is within the margin. Agreement between methods doesn't show that they're right.", "quantities": [{"quantity": "the monoclinic (P2₁/c) phase's energy over the polar phase's, in meV per formula unit"}, {"quantity": "the tetragonal (P4₂/nmc) phase's energy over the polar phase's, in meV per formula unit"}, {"quantity": "the polar phase's gap, in eV", "methods_and_checks": ["DFT, from structures that the learned potential PET-MAD proposed. Each semilocal functional has its own relaxations, and any other method is a single point on those of r²SCAN+rVV10. The gap counts a defect's level. The nearest checks against measurements follow. The HSE06 gap, against a film of Hf0.5Zr0.5O2: 6% too high on 1 value (mark 10%). This met our marks."], "members": [{"member": "Hf0.5Zr0.5O2", "r²SCAN+rVV10": 4.36, "r²SCAN": 4.36, "PBEsol": 3.83, "LDA": 3.83, "HSE06": 5.5}, {"member": "HfO2", "r²SCAN+rVV10": 4.74, "r²SCAN": 4.76, "PBEsol": 4.16, "LDA": 4.11, "HSE06": 5.9}], "agreement": {"margin": 0.03, "all methods": {"on_each_member's_sign": {"agree": 2, "disagree": 0}, "on_each_pair's_order": {"agree": 1, "disagree": 0}}, "r²SCAN against r²SCAN+rVV10": {"on_each_member's_sign": {"agree": 2, "disagree": 0}, "on_each_pair's_order": {"agree": 1, "disagree": 0}, "mean_difference": 0.01, "mean_absolute_difference_as_percent_of_the_mean_size": 0.2, "mean_absolute_difference_in_changes_between_members_as_percent_of_their_mean_size": 5.3}, "PBEsol against r²SCAN+rVV10": {"on_each_member's_sign": {"agree": 2, "disagree": 0}, "on_each_pair's_order": {"agree": 1, "disagree": 0}, "mean_difference": -0.555, "mean_absolute_difference_as_percent_of_the_mean_size": 12.2, "mean_absolute_difference_in_changes_between_members_as_percent_of_their_mean_size": 13.2}, "LDA against r²SCAN+rVV10": {"on_each_member's_sign": {"agree": 2, "disagree": 0}, "on_each_pair's_order": {"agree": 1, "disagree": 0}, "mean_difference": -0.58, "mean_absolute_difference_as_percent_of_the_mean_size": 12.7, "mean_absolute_difference_in_changes_between_members_as_percent_of_their_mean_size": 26.3}, "HSE06 against r²SCAN+rVV10": {"on_each_member's_sign": {"agree": 2, "disagree": 0}, "on_each_pair's_order": {"agree": 1, "disagree": 0}, "mean_difference": 1.15, "mean_absolute_difference_as_percent_of_the_mean_size": 25.3, "mean_absolute_difference_in_changes_between_members_as_percent_of_their_mean_size": 5.3}}}, {"quantity": "the barrier to uniform reversal by the tetragonal structure, in meV per formula unit"}, {"quantity": "the barrier to uniform reversal across the cation planes, in meV per formula unit"}, {"quantity": "the barrier on the lowest free path found, in meV per formula unit"}, {"quantity": "the polarisation that reverses by the tetragonal structure, in μC/cm²", "methods_and_checks": ["DFT, from structures that the learned potential PET-MAD proposed. Each semilocal functional has its own relaxations, and any other method is a single point on those of r²SCAN+rVV10. The nearest checks against measurements follow, for r²SCAN+rVV10. The polarisation by the tetragonal route, against spontaneous ones inferred from Y-doped HfO2 films: 12% off on 3 values (mark 20%). This met our marks. That polarisation, against √3 times the remanent one of (111) HfO2 films with Ce, Y or Zr: 2.1 times as large on 5 values (mark 20%); the changes are 46% off; 2 of 2 go the right way. This missed our marks. A remanent value counts only the part of a film that is polar and switches."], "members": [{"member": "Hf0.5Zr0.5O2", "r²SCAN+rVV10": 47.9, "r²SCAN": 45.7, "PBEsol": 48.6, "LDA": 51.0}, {"member": "HfO2", "r²SCAN+rVV10": 48.5, "PBEsol": 48.9, "LDA": 51.7}]}, {"quantity": "the polarisation that reverses across the cation planes, in μC/cm²", "methods_and_checks": ["DFT, from structures that the learned potential PET-MAD proposed. Each semilocal functional has its own relaxations, and any other method is a single point on those of r²SCAN+rVV10. The nearest checks against measurements follow, for r²SCAN+rVV10. The polarisation by the tetragonal route, against spontaneous ones inferred from Y-doped HfO2 films: 12% off on 3 values (mark 20%). This met our marks. That polarisation, against √3 times the remanent one of (111) HfO2 films with Ce, Y or Zr: 2.1 times as large on 5 values (mark 20%); the changes are 46% off; 2 of 2 go the right way. This missed our marks. A remanent value counts only the part of a film that is polar and switches."], "members": [{"member": "Hf0.5Zr0.5O2", "r²SCAN+rVV10": 74.3, "r²SCAN": 75.5, "PBEsol": 73.8, "LDA": 73.5}, {"member": "HfO2", "r²SCAN+rVV10": 74.4, "r²SCAN": 75.7, "PBEsol": 74.1, "LDA": 73.7}], "agreement": {"margin": 0.3, "all methods": {"on_each_member's_sign": {"agree": 2, "disagree": 0}, "on_each_pair's_order": {"agree": 0, "disagree": 0, "too_close_to_tell": 1}}, "r²SCAN against r²SCAN+rVV10": {"on_each_member's_sign": {"agree": 2, "disagree": 0}, "on_each_pair's_order": {"agree": 0, "disagree": 0, "too_close_to_tell": 1}, "mean_difference": 1.25, "mean_absolute_difference_as_percent_of_the_mean_size": 1.7, "mean_absolute_difference_in_changes_between_members_as_percent_of_their_mean_size": null}, "PBEsol against r²SCAN+rVV10": {"on_each_member's_sign": {"agree": 2, "disagree": 0}, "on_each_pair's_order": {"agree": 0, "disagree": 0, "too_close_to_tell": 1}, "mean_difference": -0.4, "mean_absolute_difference_as_percent_of_the_mean_size": 0.5, "mean_absolute_difference_in_changes_between_members_as_percent_of_their_mean_size": null}, "LDA against r²SCAN+rVV10": {"on_each_member's_sign": {"agree": 2, "disagree": 0}, "on_each_pair's_order": {"agree": 0, "disagree": 0, "too_close_to_tell": 1}, "mean_difference": -0.75, "mean_absolute_difference_as_percent_of_the_mean_size": 1.0, "mean_absolute_difference_in_changes_between_members_as_percent_of_their_mean_size": null}}}]}